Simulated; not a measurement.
{"formula": "Sr6Ni5O15", "space_group": "R32", "property": "Bader charges", "method": {"name": "r²SCAN+U (U = 2.4 eV on Ni), with Bader's analysis of the density", "program": "our DFT code", "known_error": "In our tests on over 100 crystals, our DFT code's and VASP's mean charges of an element differed by 0.01 e in the median, and by about 0.3 e at most, in perchlorates, where our DFT code's match a calculation with all the electrons."}, "notes": ["Sites are numbered by element in the order of the structure's list, and are given only where an element's atoms differ by 0.05 e or more.", "A Bader charge is not an oxidation state: in a salt it's usually smaller, and in an alloy it also counts how the atoms share the space.", "Our own script averages the atoms' charges, and gives any maximum of the density on a bond between two like atoms of a non-metal or metalloid to those atoms.", "The remaining notes are on the crystal's structure and ground state.", "In our tests on oxides of divalent Mn or Ni, the gap in r²SCAN with a U was mostly too narrow, by up to 1.8 eV.", "r²SCAN+U can choose the wrong magnetic order, or give one to a crystal that really has none."], "caution": "The crystal's structure or ground state is in some doubt; see the notes after the results.", "values": {"mean_charges_e": {"Sr": 1.64, "Ni": 1.44, "O": -1.13}, "charges_of_unlike_sites_e": {"Ni1": 1.22, "Ni2": 1.49, "Ni3": 1.49, "O1": -1.06, "O2": -1.13, "O3": -1.17}, "mean_basin_volumes_Å3": {"Sr": 16.0, "Ni": 7.4, "O": 12.6}}, "structure": {"cell": {"a": 9.435, "c": 12.535}, "sites": [["Sr", "9d", 0.3534, 0, 0], ["Sr", "9e", 0.6648, 0, 0.5], ["Ni", "3a", 0, 0, 0], ["Ni", "6c", 0, 0, 0.2091], ["Ni", "6c", 0, 0, 0.4046], ["O", "9e", 0.1507, 0, 0.5], ["O", "18f", 0.0101, 0.8508, 0.6872], ["O", "18f", 0.0193, 0.1643, 0.1232]], "relaxed_in": "r²SCAN+U (U = 2.4 eV on Ni)", "starting_structure": "a guess, made by putting other elements into another crystal's structure, and relaxing or resizing it with learned potentials"}, "ground_state": {"method": "r²SCAN+U", "program": "our DFT code", "energy_above_hull_meV_per_atom": 9, "magnetic_order": "ferromagnetic", "kind_of_order_is_decided_in_this_method": false}, "notes_on_the_results": {"notes": ["The remaining notes are on the crystal's structure and ground state.", "The magnetic order is undecided, since the lowest states are too close to rank with confidence.", "The gap depends on the order: in r²SCAN+U and on the same k-points, another state, with opposed spins and no net moment, has a gap that is 0.07 eV wider."]}, "run_times": {"this_property": ["Our DFT code, r²SCAN+U single point with Bader charges (26 atoms, 128 k-points, spin-polarised): 54 s on 16 vCPUs (AMD EPYC)."]}}